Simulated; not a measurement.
{"formula": "PtAs2", "space_group": "Pa-3", "property": "lattice thermal conductivity", "of": {"temperature_K": 300}, "method": {"name": "the phonons' Boltzmann equation with three-phonon, four-phonon and isotope scattering, and wave-like tunnelling between branches, on forces from r²SCAN", "program": "The DFT code, phono3py 4.13 and FourPhonon 1.3, with our own scripts for the force constants", "known_error": "In our test of r²SCAN near 300 K on 44 crystals that are bonded in three dimensions, it lay typically 13% above single crystals' measured values and 50% above polycrystals', and one in ten was off by a factor of 2."}, "notes": ["The conductivity is a mean over directions, for the perfect lattice as it is at 0 K, whether or not that survives to this temperature.", "The force constants were fitted to the forces in 62 randomly displaced supercells, with Born charges found by perturbation theory with r²SCAN.", "The strongest bonds set the cubic forces' share, which says little of a loosely held atom.", "The carriers' medians are weighted by the heat that each mode carries, and that of the free path needn't be the product of the other two. These medians follow whichever modes still carry the heat, so more scattering can raise them.", "Branches are counted from the lowest at each wavevector.", "The phonons' mesh has 729 wavevectors, and a listed mode's share of the heat is that of all its equivalent wavevectors together. The modes nearest Γ also stand for the longer waves that the mesh misses, so their shares, and those of the lowest frequencies, depend on the mesh.", "The grains' walls are taken to scatter every phonon.", "Wavevectors q are in the reciprocal axes of the conventional cell.", "The values leave out spin–orbit coupling."], "caution": "The crystal's structure or ground state is in some doubt; see the notes after the results.", "values": {"conductivity_W_per_m_K": 27, "isotopically_pure_conductivity_W_per_m_K": 27, "conductivity_in_100_nm_grains_W_per_m_K": 11, "frequency_below_which_heat_is_carried_in_100_nm_grains_cm-1": {"50%": 87, "90%": 163}, "percent_of_heat_by_the_lowest_three_branches_in_100_nm_grains": 59, "lattice_thermal_diffusivity_mm2_per_s": 13, "isochoric_heat_capacity_MJ_per_m3_K": 2.12, "heat_carriers": {"median_free_path_nm": 180, "median_speed_km_per_s": 2.7, "median_lifetime_ps": 58, "percent_of_heat_capacity_that_carries_half_the_heat": 1.6}, "frequency_below_which_heat_is_carried_cm-1": {"50%": 65, "90%": 126}, "percent_of_heat_by_frequency_cm-1": {"0 to 20": 5, "20 to 40": 17, "40 to 60": 22, "60 to 80": 21, "80 to 100": 15, "100 to 120": 7, "120 to 140": 5, "140 to 160": 3, "over 160": 5}, "percent_of_heat_by_branch": {"1": 32, "2": 23, "3": 25, "4": 4, "5": 3, "6": 1, "7 to 36": 13}, "modes_that_carry_the_most_heat": [{"branch": 3, "at": "q = (1/9, 0, 0)", "equivalent_wavevectors": 6, "frequency_cm-1": 34, "speed_km_per_s": 5.4, "lifetime_ps": 180, "percent_of_heat": 5.5}, {"branch": 3, "at": "q = (1/9, 1/9, 0)", "equivalent_wavevectors": 12, "frequency_cm-1": 44, "speed_km_per_s": 4.9, "lifetime_ps": 95, "percent_of_heat": 4.1}, {"branch": 3, "at": "q = (1/9, 1/9, 1/9)", "equivalent_wavevectors": 8, "frequency_cm-1": 52, "speed_km_per_s": 4.7, "lifetime_ps": 130, "percent_of_heat": 3.1}, {"branch": 1, "at": "q = (1/9, 1/9, 0)", "equivalent_wavevectors": 12, "frequency_cm-1": 24, "speed_km_per_s": 2.8, "lifetime_ps": 200, "percent_of_heat": 2.8}, {"branch": 2, "at": "q = (1/9, 0, 0)", "equivalent_wavevectors": 6, "frequency_cm-1": 17, "speed_km_per_s": 2.8, "lifetime_ps": 330, "percent_of_heat": 2.7}, {"branch": 2, "at": "q = (1/9, 1/9, 0)", "equivalent_wavevectors": 12, "frequency_cm-1": 31, "speed_km_per_s": 3.4, "lifetime_ps": 120, "percent_of_heat": 2.4}, {"branch": 3, "at": "q = (2/9, 1/9, 1/9)", "equivalent_wavevectors": 24, "frequency_cm-1": 74, "speed_km_per_s": 4.4, "lifetime_ps": 43, "percent_of_heat": 2.3}, {"branch": 1, "at": "q = (1/9, 0, 0)", "equivalent_wavevectors": 6, "frequency_cm-1": 17, "speed_km_per_s": 2.7, "lifetime_ps": 280, "percent_of_heat": 2.2}], "heat_capacity_weighted_anharmonic_linewidth_percent_of_frequency": 0.22, "cubic_forces_at_classical_thermal_displacements_percent_of_harmonic": 12, "four_phonon_percent_of_heat_carrying_phonons_scattering": 2, "tunnelling_percent_of_conductivity": 0}, "measured": ["Measured: thermal conductivity 40 W/(m K) (300 K)."], "structure": {"cell": {"a": 6.009}, "sites": [["Pt", "4a", 0, 0, 0], ["As", "8c", 0.384, 0.384, 0.384]], "relaxed_in": "r²SCAN", "starting_structure": "a measured one from the Crystallography Open Database"}, "ground_state": {"method": "r²SCAN", "program": "dft", "energy_above_hull_meV_per_atom": 0, "magnetic_order": "none"}, "notes_on_the_results": {"notes": ["The conductivity would be 3% higher without four-phonon scattering, and unchanged in the relaxation-time approximation.", "Our own correction for the longest sound waves, which phono3py's mesh samples poorly, gives 10% of the conductivity.", "By the fitted force constants, the lowest optical mode at Γ is 106 cm⁻¹, with 56% of its kinetic energy on Pt and 44% on As; and the lowest mode of the waves that double the cell, at X, is 72 cm⁻¹, moving the atoms mostly across the wavevector, with 58% of its kinetic energy on Pt and 42% on As.", "A separate calculation of its harmonic spectrum, by frozen waves, found no imaginary mode at its own wavevectors.", "The remaining notes are on the crystal's structure and ground state.", "In r²SCAN, a gap as narrow as this crystal's is often half the real one, or less."]}, "run_times": {"this_property": ["Drawing of randomly displaced supercells: 1 s on 4 vCPUs (Intel Xeon).", "r²SCAN single point, 11 runs: from 3 s (36 atoms, 3×3×3 k-mesh) to 4 s (60 atoms, 24 k-points) on one H100 GPU, summing to 40 s.", "r²SCAN single point, 26 runs: from 18 s (36 atoms, 24 k-points) to 83 s (60 atoms, 18 k-points) on 16 vCPUs, summing to 19 min.", "r²SCAN single point, 29 runs: from 37 s (36 atoms, 24 k-points) to 5.5 min (60 atoms, 24 k-points) on 4 vCPUs, summing to 65 min.", "r²SCAN DFPT permittivity and Born charges with their ground state (12 atoms, 5×5×5 k-mesh, further k-points of its own for the field's response): 91 s on 4 vCPUs (Intel Xeon 6975P-C).", "phono3py and FourPhonon, phonon Boltzmann transport with three-phonon scattering and randomly sampled four-phonon processes, after a fit of force constants to given forces (12 atoms, 729 three-phonon q-points): 80 s on 16 vCPUs (AMD EPYC).", "Together these used 9.7 vCPU-hours and 40 s of an H100."]}}